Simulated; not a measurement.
{"material": "A free film of polar orthorhombic (Pca2₁) HfO2 with (100) faces, 5 layers of cations thick, at its crystal's own lattice, bare", "series": ["A free film of polar orthorhombic (Pca2₁) HfO2 with (100) faces, at its crystal's own lattice, bare. What changes is the thickness.", "A free film of HfO2 with faces that come from the fluorite cube's {100}, 5 layers of cations thick, at its crystal's own lattice, bare. What changes is the phase and its face.", "A free film of a compound in the phase polar orthorhombic (Pca2₁) with (100) faces, 5 layers of cations thick, at its crystal's own lattice, bare. What changes is the compound."], "method": "Plane-wave PAW DFT in VASP 6.6.1, with static nuclei and a 600 eV cutoff, on a neutral periodic film of Hf10O20 with 14 Å of vacuum and a dipole correction. It was cut from the crystal's r²SCAN+rVV10 structure (indexed on a cell of 5.225, 5.015 and 5.038 Å at 90.0°, 90.0° and 90.0°), with a face of 5.015 × 5.038 Å at 90.0°. Energies are on a 2×2 k-mesh that is shifted off Γ. Levels are on a 2×2 one with Γ, which can miss a band's edge, and so are HSE06's energies, as differences from r²SCAN+rVV10's. One-shot HSE06 is HSE06's energy and levels on r²SCAN+rVV10's orbitals, without self-consistency. There is no vibrational energy, substrate or electrode. The learned potential PET-MAD, with an electrostatic term of ours, relaxed 157 arrangements of a face on 1 cut between the layers of cations, with the inside held, and then 10 whole films. It also relaxed 20 starts made from the forms that like films take at another thickness or strain, in a smaller cell or in a like compound. With steps from PET-MAD, r²SCAN+rVV10 relaxed 1 structure. No larger cell was searched, and no other phase unless this film or a like one fell into it. Every atom was free, with no symmetry. The other functionals' values are single points on that structure and on its crystal's. By our own marks, a film keeps its phase if at most a twentieth of its middle layers' bonds break, as few are new, and as vectors they lie within 0.35 Å of the crystal's on average. A bond that moves by over 1.2 Å counts as broken.", "known_errors": ["r²SCAN+rVV10's bare surface energies, as means over Wulff shapes, against 17 measured on oxides, nearly all by calorimetry on powders: 28% off on average (our mark is 25%), and 7 are too large in size; the changes between them are 79% off (mark 50%), and 37 of 49 go the right way. This missed our marks. The measurements disagree too: monoclinic ZrO2 has 3.45 J/m² by its heat of solution (Radha et al., 2009), and 1.93 by that of adsorbing water (Drazin and Castro, 2015).", "r²SCAN+rVV10's shifts of the outer atoms, against 18 from diffraction on TiO2, Al2O3, MgO and ZnO: 64% off on average (our mark is 40%), and 12 are too large in size; 16 of 18 have the right sign. This missed our marks.", "The crystals' ionisation energies in HSE06, one-shot or self-consistent, against 9 from photoemission on oxides and GaN: 7% off on average (our mark is 10%), and 3 are too large in size; the changes between them are 71% off (mark 50%), and 24 of 27 go the right way. This missed our marks.", "A search with twice the effort, from another seed, found a lower form, by over 0.02 J/m², in 0 of 40 bare films that keep their phase. The largest gain was 0.00 J/m², or 0% of their mean surface energy.", "The records give the forms so found, but a film with no such start may have missed as much.", "In PBEsol, Quantum ESPRESSO's energies for each area differ from VASP's by 1.1% on average, in 82 of our bare films.", "On average over the 348 of our bare HfO2 films that had both, one-shot HSE06 differs from self-consistent HSE06 by 0.3% in the energy for each area, +0.05 eV (+0.6%) in the ionisation energy and +0.13 eV (+2.5%) in the gap.", "Another code, our DFT code, with its own PAW files, puts the polar, antipolar and tetragonal crystals' r²SCAN+rVV10 energies over the monoclinic's within 2.1 meV per cation of VASP's, and within 3.5%."], "thickness_at_the_crystal's_density_nm": 1.31, "r²SCAN+rVV10_phase": "Of the 28 bonds that its middle has as cut, it has broken 0, and it has made 0 new. As vectors they lie 0.14 Å from the crystal's. The coordination there is 6.4. So it keeps its phase.", "energies": {"about": "The film's energy over that of its crystal, for the area of its two faces, so it's their mean.", "surface_energy_J_per_m2": {"r²SCAN+rVV10": 1.971, "r²SCAN": 1.687, "PBEsol": 1.62, "LDA": 1.899, "one-shot HSE06": 1.517, "HSE06": 1.511, "spread_as_percent_of_the_main_value": 23}, "the_compound's_usual_phase": "monoclinic (P2₁/c)", "the_film's_energy_over_that_phase's_crystal_meV_per_cation": {"r²SCAN+rVV10": 666.4, "r²SCAN": 593.8, "PBEsol": 570.9, "LDA": 647.6, "one-shot HSE06": 550.3, "HSE06": 548.8}, "its_own_crystal's_part_of_that_meV_per_cation": {"r²SCAN+rVV10": 44.8, "r²SCAN": 61.7, "PBEsol": 60.0, "LDA": 48.6, "one-shot HSE06": 71.9, "HSE06": 72.4}}, "r²SCAN+rVV10_stress": {"about": "The film's stress beyond its crystal's, as the mean of its two faces. It's positive where a face would shrink, and x is along the cell's first axis.", "surface_stress_N_per_m": {"xx": 1.23, "yy": 1.06, "xy": 0.02}}, "r²SCAN+rVV10_polarisation": {"cations'_mean_shift_against_the_anions_along_x_y_and_the_normal_A": {"in_the_crystal": [0.0, -0.287, 0.0], "in_the_film's_middle": [0.0, -0.227, 0.0]}, "about_that_shift": "The film's is the crystal's, plus the mean change in each middle cation's offset from the centre of the 8 anions that are its nearest in the unstrained crystal. ", "that_shift_in_the_middle_along_the_crystal's_as_percent_of_it": 79}, "levels_eV": {"the_top's_vacuum_over_the_bottom's": {"r²SCAN+rVV10": 0.01, "r²SCAN": 0.01, "PBEsol": 0.01, "LDA": 0.01, "HSE06": 0.0}, "about_the_edges": "Against the vacuum beside each face. The film's own edges are its last filled and first empty levels, wherever in the film they lie. The crystal's edges are those of the bulk, placed by the mean potential at the middle layers' cations, so they leave out surface states and confinement.", "the_film's_own_edges": {"r²SCAN+rVV10": {"top": {"ionisation_energy": 7.66, "electron_affinity": 3.36}, "bottom": {"ionisation_energy": 7.66, "electron_affinity": 3.36}, "gap": 4.3}, "one-shot HSE06": {"top": {"ionisation_energy": 8.43, "electron_affinity": 2.89}, "bottom": {"ionisation_energy": 8.43, "electron_affinity": 2.88}, "gap": 5.55}, "HSE06": {"top": {"ionisation_energy": 8.39, "electron_affinity": 2.96}, "bottom": {"ionisation_energy": 8.38, "electron_affinity": 2.95}, "gap": 5.43}}, "the_crystal's_edges": {"r²SCAN+rVV10": {"top": {"ionisation_energy": 8.02, "electron_affinity": 3.03}, "bottom": {"ionisation_energy": 8.02, "electron_affinity": 3.03}, "gap": 4.99}, "one-shot HSE06": {"top": {"ionisation_energy": 8.78, "electron_affinity": 2.54}, "bottom": {"ionisation_energy": 8.77, "electron_affinity": 2.53}, "gap": 6.24}, "HSE06": {"top": {"ionisation_energy": 8.77, "electron_affinity": 2.62}, "bottom": {"ionisation_energy": 8.77, "electron_affinity": 2.62}, "gap": 6.15}}}, "r²SCAN+rVV10_structure": {"about": "Coordinations are Hoppe's effective ones, with their weighted bond lengths. An anion's charge is Bader's, with its hydrogens'. A face's anions are those down to 1.2 Å under its outer layer of cations.", "space_group_within_0.05_A": "P2_1", "its_cut_leaves_two_like_faces": true, "the_crystal": {"coordination": 6.8, "bond_A": 2.131, "bader_charge_e": 2.66, "anions": ["4 O on 3 cations at 2.10 Å, -1.32 e", "4 O on 4 cations at 2.17 Å, -1.34 e"]}, "layers_of_cations_from_the_top": {"coordination": [4.8, 6.1, 6.4, 6.1, 4.8], "bond_A": [2.044, 2.104, 2.114, 2.104, 2.044], "bader_charge_e": [2.58, 2.65, 2.66, 2.65, 2.58]}, "spacings_between_them_A": [2.65, 2.642, 2.642, 2.651], "their_changes_from_the_crystal's_percent": [1.5, 1.1, 1.1, 1.5], "each_face's_anions_and_any_foreign_ones_inside": {"top": ["2 O on 2 cations at 2.01 Å, -1.27 e", "1 O on 3 cations at 2.07 Å, -1.30 e", "1 O on 4 cations at 2.22 Å, -1.34 e"], "bottom": ["2 O on 2 cations at 2.01 Å, -1.27 e", "1 O on 3 cations at 2.07 Å, -1.30 e", "1 O on 4 cations at 2.22 Å, -1.34 e"]}, "cell_A": [[5.015, 0.0, 0.0], [0.0, 5.038, 0.0], [0.0, 0.0, 26.6]], "fractional_positions": {"O": "0.5062 0.0015 0.7371; 0.9953 0.5347 0.7306; 0.0428 0.0750 0.6692; 0.5194 0.5058 0.6610; 0.5234 0.0086 0.6396; 0.0479 0.5891 0.6286; 0.9428 0.1018 0.5705; 0.4707 0.5100 0.5576; 0.4690 0.0110 0.5422; 0.9418 0.6046 0.5283; 0.0583 0.1045 0.4717; 0.5311 0.5109 0.4578; 0.5293 0.0098 0.4425; 0.0573 0.6016 0.4295; 0.9520 0.0886 0.3714; 0.4767 0.5077 0.3604; 0.4808 0.0049 0.3390; 0.9574 0.5742 0.3308; 0.0050 0.0338 0.2694; 0.4940 0.5004 0.2629", "Hf": "0.7431 0.2561 0.7023; 0.2582 0.7684 0.6957; 0.2620 0.2607 0.6051; 0.7396 0.7637 0.5936; 0.7359 0.2617 0.5059; 0.2642 0.7616 0.4941; 0.2602 0.2634 0.4065; 0.7379 0.7602 0.3949; 0.7420 0.2674 0.3043; 0.2571 0.7550 0.2977"}}, "run_times": ["a crystal's r²SCAN+rVV10 relaxation in VASP, with steps from PET-MAD, 6 runs (12 atoms): 264 to 519 s each on 8 vCPUs (AMD EPYC).", "a search of the faces with the learned potential PET-MAD, 2 runs (30 atoms): 117 to 206 s each on 16 vCPUs (AMD EPYC).", "a film's r²SCAN+rVV10 relaxation in VASP, with steps from PET-MAD (30 atoms): 376 s on 16 vCPUs (AMD EPYC).", "relaxations with the learned potential PET-MAD, 2 runs (30 atoms): 35 to 69 s each on 8 vCPUs (AMD EPYC, Intel Xeon).", "a film's single points in VASP, in r²SCAN+rVV10, r²SCAN, PBEsol and the LDA, with Bader's charges by critic2 (30 atoms): 338 s on 16 vCPUs (AMD EPYC).", "a film's one-shot HSE06 single point in VASP, after one in r²SCAN+rVV10 (30 atoms): 295 s on 16 vCPUs (AMD EPYC).", "a film's HSE06 single point in VASP, after one in r²SCAN+rVV10 (30 atoms): 2,348 s on 16 vCPUs (AMD EPYC).", "a crystal's single points in VASP, in r²SCAN+rVV10, r²SCAN, PBEsol and the LDA, with Bader's charges by critic2, 2 runs (12 atoms): 174 to 257 s each on 8 vCPUs (AMD EPYC).", "a crystal's one-shot HSE06 single point in VASP, after one in r²SCAN+rVV10, 3 runs (12 atoms): 95 to 135 s each on 8 vCPUs (AMD EPYC).", "a crystal's HSE06 single point in VASP, after one in r²SCAN+rVV10 (12 atoms): 544 s on 16 vCPUs (AMD EPYC).", "a crystal's HSE06 single point in VASP, after one in r²SCAN+rVV10, 2 runs (12 atoms): 583 to 599 s each on 32 vCPUs (AMD EPYC).", "a crystal's r²SCAN+rVV10 relaxation in VASP, with steps from PET-MAD, 3 runs (12 to 24 atoms): 415 to 482 s each on 16 vCPUs (AMD EPYC).", "a crystal's single points in VASP, in r²SCAN+rVV10, r²SCAN, PBEsol and the LDA, with Bader's charges by critic2 (12 atoms): 176 s on 16 vCPUs (AMD EPYC)."]}